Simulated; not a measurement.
{"formula": "Ba7Ti2Nb4O21", "space_group": "R-3m", "property": "infrared spectrum", "method": {"name": "r²SCAN, from the harmonic vibrations at Γ and the Born charges", "program": "dft", "known_error": "In our tests of r²SCAN on 200 measured infrared and Raman lines of 41 crystals, half of the frequencies were within 1.6% and nine in ten within 7%, soft ones worst, but no intensity was compared with a measurement."}, "notes": ["By symmetry, the optical modes are 12A1g + 15Eg, seen in Raman spectra alone; 14A2u + 18Eu, seen in infrared spectra alone; and 4A1u + 3A2g, seen in neither.", "Only a few kinds of bond are examined in naming a mode's motion, so it may also stretch others.", "The lines are at their harmonic, transverse frequencies. Stability away from Γ wasn't calculated. Intensities are areas, averaged over directions and for a mole of the formula as it's written. A relative one has the largest as 100, and is null where symmetry forbids the line. Brackets give the direction of the field that is absorbed. Only the main shares of the kinetic energy are given.", "The remaining notes are on the crystal's structure and ground state.", "In a wide-gap oxide of Ti, V, Nb, Ta, Mo or W, the gap in r²SCAN is typically 0 to 15% below the measured edge of absorption, by our tests."], "caution": "Some of these results are doubtful; see the notes after them.", "values": {"infrared_active_lines": 32, "strongest_line_cm-1": 130, "its_intensity_km_per_mol": 8393, "total_intensity_km_per_mol": 45424, "highest_polar_longitudinal_frequency_cm-1": 857, "lines": [{"frequency_cm-1": 50, "symmetry": "Eu (⊥ c)", "relative_intensity": 9, "raman_active": false, "kinetic_energy": "Ba 65%, Nb 20%"}, {"frequency_cm-1": 59, "symmetry": "Eg", "relative_intensity": null, "raman_active": true, "kinetic_energy": "Ba 59%, Nb 16%, O 15%"}, {"frequency_cm-1": 87, "symmetry": "A2u (∥ c)", "relative_intensity": 6, "raman_active": false, "kinetic_energy": "Ba 89%"}, {"frequency_cm-1": 93, "symmetry": "Eu (⊥ c)", "relative_intensity": 0, "raman_active": false, "kinetic_energy": "Ba 83%"}, {"frequency_cm-1": 95, "symmetry": "A1g", "relative_intensity": null, "raman_active": true, "kinetic_energy": "Ba 91%"}, {"frequency_cm-1": 98, "symmetry": "A2g", "relative_intensity": null, "raman_active": false, "kinetic_energy": "O 100%"}, {"frequency_cm-1": 100, "symmetry": "Eg", "relative_intensity": null, "raman_active": true, "kinetic_energy": "Ba 87%"}, {"frequency_cm-1": 107, "symmetry": "A1g", "relative_intensity": null, "raman_active": true, "kinetic_energy": "Ba 86%"}, {"frequency_cm-1": 112, "symmetry": "Eg", "relative_intensity": null, "raman_active": true, "kinetic_energy": "Ba 95%"}, {"frequency_cm-1": 114, "symmetry": "A2u (∥ c)", "relative_intensity": 0, "raman_active": false, "kinetic_energy": "Ba 90%"}, {"frequency_cm-1": 115, "symmetry": "A1u", "relative_intensity": null, "raman_active": false, "kinetic_energy": "O 100%"}, {"frequency_cm-1": 116, "symmetry": "A1g", "relative_intensity": null, "raman_active": true, "kinetic_energy": "Ba 96%"}, {"frequency_cm-1": 119, "symmetry": "Eu (⊥ c)", "relative_intensity": 3, "raman_active": false, "kinetic_energy": "Ba 93%"}, {"frequency_cm-1": 124, "symmetry": "A2u (∥ c)", "relative_intensity": 0, "raman_active": false, "kinetic_energy": "Ba 95%"}, {"frequency_cm-1": 130, "symmetry": "Eu (⊥ c)", "relative_intensity": 100, "raman_active": false, "kinetic_energy": "O 65%, Ba 33%"}, {"frequency_cm-1": 146, "symmetry": "A2u (∥ c)", "relative_intensity": 4, "raman_active": false, "kinetic_energy": "Ba 51%, Nb 24%, O 16%"}, {"frequency_cm-1": 147, "symmetry": "Eu (⊥ c)", "relative_intensity": 2, "raman_active": false, "kinetic_energy": "O 96%"}, {"frequency_cm-1": 151, "symmetry": "Eu (⊥ c)", "relative_intensity": 5, "raman_active": false, "kinetic_energy": "Ba 45%, Nb 26%, O 24%"}, {"frequency_cm-1": 151, "symmetry": "Eg", "relative_intensity": null, "raman_active": true, "kinetic_energy": "Ba 41%, Nb 28%, O 25%"}, {"frequency_cm-1": 158, "symmetry": "A1g", "relative_intensity": null, "raman_active": true, "kinetic_energy": "Nb 46%, Ba 21%, Ti 16%"}, {"frequency_cm-1": 167, "symmetry": "Eg", "relative_intensity": null, "raman_active": true, "kinetic_energy": "O 84%"}, {"frequency_cm-1": 170, "symmetry": "A1u", "relative_intensity": null, "raman_active": false, "kinetic_energy": "O 100%"}, {"frequency_cm-1": 171, "symmetry": "Eu (⊥ c)", "relative_intensity": 4, "raman_active": false, "kinetic_energy": "O 51%, Nb 23%"}, {"frequency_cm-1": 178, "symmetry": "Eg", "relative_intensity": null, "raman_active": true, "kinetic_energy": "O 52%, Nb 27%"}, {"frequency_cm-1": 180, "symmetry": "A2u (∥ c)", "relative_intensity": 1, "raman_active": false, "kinetic_energy": "Nb 67%, O 20%"}, {"frequency_cm-1": 199, "symmetry": "Eu (⊥ c)", "relative_intensity": 68, "raman_active": false, "kinetic_energy": "Nb 50%, O 39%"}, {"frequency_cm-1": 207, "symmetry": "A2g", "relative_intensity": null, "raman_active": false, "kinetic_energy": "O 100%"}, {"frequency_cm-1": 226, "symmetry": "Eu (⊥ c)", "relative_intensity": 16, "raman_active": false, "kinetic_energy": "O 76%, Nb 21%"}, {"frequency_cm-1": 230, "symmetry": "Eg", "relative_intensity": null, "raman_active": true, "kinetic_energy": "O 80%, Nb 16%"}, {"frequency_cm-1": 237, "symmetry": "A1u", "relative_intensity": null, "raman_active": false, "kinetic_energy": "O 100%"}, {"frequency_cm-1": 243, "symmetry": "A1g", "relative_intensity": null, "raman_active": true, "kinetic_energy": "Nb 62%, O 22%"}, {"frequency_cm-1": 259, "symmetry": "A2g", "relative_intensity": null, "raman_active": false, "kinetic_energy": "O 100%"}, {"frequency_cm-1": 277, "symmetry": "A1u", "relative_intensity": null, "raman_active": false, "kinetic_energy": "O 100%"}, {"frequency_cm-1": 279, "symmetry": "Eu (⊥ c)", "relative_intensity": 11, "raman_active": false, "kinetic_energy": "O 96%"}, {"frequency_cm-1": 286, "symmetry": "Eg", "relative_intensity": null, "raman_active": true, "kinetic_energy": "O 68%, Ti 29%"}, {"frequency_cm-1": 292, "symmetry": "A2u (∥ c)", "relative_intensity": 0, "raman_active": false, "kinetic_energy": "Ti 47%, Nb 29%, O 23%"}, {"frequency_cm-1": 292, "symmetry": "Eu (⊥ c)", "relative_intensity": 46, "raman_active": false, "kinetic_energy": "O 65%, Ti 35%"}, {"frequency_cm-1": 303, "symmetry": "Eg", "relative_intensity": null, "raman_active": true, "kinetic_energy": "O 77%"}, {"frequency_cm-1": 308, "symmetry": "A1g", "relative_intensity": null, "raman_active": true, "kinetic_energy": "Nb 44%, Ti 38%, O 17%"}, {"frequency_cm-1": 317, "symmetry": "Eg", "relative_intensity": null, "raman_active": true, "kinetic_energy": "O 58%, Nb 38%"}, {"frequency_cm-1": 323, "symmetry": "A2u (∥ c)", "relative_intensity": 66, "raman_active": false, "kinetic_energy": "O 66%, Nb 18%"}, {"frequency_cm-1": 334, "symmetry": "Eu (⊥ c)", "relative_intensity": 6, "raman_active": false, "kinetic_energy": "O 92%"}, {"frequency_cm-1": 360, "symmetry": "Eg", "relative_intensity": null, "raman_active": true, "kinetic_energy": "O 86%"}, {"frequency_cm-1": 383, "symmetry": "Eu (⊥ c)", "relative_intensity": 2, "raman_active": false, "kinetic_energy": "O 97%"}, {"frequency_cm-1": 399, "symmetry": "Eg", "relative_intensity": null, "raman_active": true, "kinetic_energy": "O 97%"}, {"frequency_cm-1": 416, "symmetry": "A2u (∥ c)", "relative_intensity": 0, "raman_active": false, "kinetic_energy": "O 98%"}, {"frequency_cm-1": 418, "symmetry": "Eu (⊥ c)", "relative_intensity": 0, "raman_active": false, "kinetic_energy": "O 100%"}, {"frequency_cm-1": 424, "symmetry": "A1g", "relative_intensity": null, "raman_active": true, "kinetic_energy": "O 91%"}, {"frequency_cm-1": 430, "symmetry": "A2u (∥ c)", "relative_intensity": 0, "raman_active": false, "kinetic_energy": "O 90%"}, {"frequency_cm-1": 442, "symmetry": "A1g", "relative_intensity": null, "raman_active": true, "kinetic_energy": "O 86%"}, {"frequency_cm-1": 447, "symmetry": "A2u (∥ c)", "relative_intensity": 2, "raman_active": false, "kinetic_energy": "O 81%, Ti 16%"}, {"frequency_cm-1": 462, "symmetry": "A1g", "relative_intensity": null, "raman_active": true, "kinetic_energy": "O 80%, Ti 17%"}, {"frequency_cm-1": 479, "symmetry": "Eu (⊥ c)", "relative_intensity": 10, "raman_active": false, "kinetic_energy": "O 98%", "motion": "stretches Nb–O"}, {"frequency_cm-1": 515, "symmetry": "Eg", "relative_intensity": null, "raman_active": true, "kinetic_energy": "O 95%", "motion": "stretches Ti–O"}, {"frequency_cm-1": 516, "symmetry": "Eu (⊥ c)", "relative_intensity": 82, "raman_active": false, "kinetic_energy": "O 95%", "motion": "stretches Ti–O"}, {"frequency_cm-1": 566, "symmetry": "Eu (⊥ c)", "relative_intensity": 8, "raman_active": false, "kinetic_energy": "O 75%, Ti 21%", "motion": "stretches Ti–O and Nb–O"}, {"frequency_cm-1": 567, "symmetry": "Eg", "relative_intensity": null, "raman_active": true, "kinetic_energy": "O 75%, Ti 20%", "motion": "stretches Ti–O and Nb–O"}, {"frequency_cm-1": 567, "symmetry": "A2u (∥ c)", "relative_intensity": 47, "raman_active": false, "kinetic_energy": "O 91%", "motion": "stretches Nb–O"}, {"frequency_cm-1": 684, "symmetry": "Eg", "relative_intensity": null, "raman_active": true, "kinetic_energy": "O 82%, Nb 16%", "motion": "stretches Nb–O"}, {"frequency_cm-1": 693, "symmetry": "Eu (⊥ c)", "relative_intensity": 37, "raman_active": false, "kinetic_energy": "O 82%, Nb 17%", "motion": "stretches Nb–O"}, {"frequency_cm-1": 732, "symmetry": "A1g", "relative_intensity": null, "raman_active": true, "kinetic_energy": "O 88%", "motion": "stretches Ti–O"}, {"frequency_cm-1": 744, "symmetry": "A2u (∥ c)", "relative_intensity": 2, "raman_active": false, "kinetic_energy": "O 91%", "motion": "stretches Nb–O"}, {"frequency_cm-1": 777, "symmetry": "A1g", "relative_intensity": null, "raman_active": true, "kinetic_energy": "O 93%", "motion": "stretches Ti–O and Nb–O"}, {"frequency_cm-1": 788, "symmetry": "A2u (∥ c)", "relative_intensity": 0, "raman_active": false, "kinetic_energy": "O 99%", "motion": "stretches Nb–O"}, {"frequency_cm-1": 851, "symmetry": "A1g", "relative_intensity": null, "raman_active": true, "kinetic_energy": "O 94%", "motion": "stretches Nb–O"}, {"frequency_cm-1": 852, "symmetry": "A2u (∥ c)", "relative_intensity": 2, "raman_active": false, "kinetic_energy": "O 94%", "motion": "stretches Nb–O"}]}, "structure": {"cell": {"a": 5.775, "c": 49.599}, "sites": [["Ba", "3a", 0, 0, 0], ["Ba", "6c", 0, 0, 0.1497], ["Ba", "6c", 0, 0, 0.236], ["Ba", "6c", 0, 0, 0.3817], ["Ti", "6c", 0, 0, 0.0749], ["Nb", "6c", 0, 0, 0.3079], ["Nb", "6c", 0, 0, 0.4559], ["O", "9e", 0.5, 0, 0], ["O", "18h", 0.1626, 0.8374, 0.0927], ["O", "18h", 0.1636, 0.8364, 0.4729], ["O", "18h", 0.1642, 0.8358, 0.7128]], "relaxed_in": "r²SCAN", "starting_structure": "a calculated one from the Materials Project"}, "ground_state": {"method": "r²SCAN", "program": "dft", "energy_above_hull_meV_per_atom": 1, "magnetic_order": "none"}, "notes_on_the_results": {"notes": ["The second strongest line, at 516 cm⁻¹, is 82% as strong as the strongest, so a small error could make them change places.", "The Born charges, as means over directions and each element's atoms, are 2.84 for Ba, 5.55 for Ti, 6.43 for Nb and −2.70 for O. A line's dipole needn't follow from the mean Born charges, since their principal values run from 1.99 to 3.60 for Ba, from 4.80 to 7.59 for Nb and from −5.35 to −1.67 for O."]}, "run_times": {"this_property": ["r²SCAN DFPT Γ-point phonons, permittivity and Born charges with their ground state (34 atoms, 25 k-points, further k-points of its own for the field's response): 84 s on 16 vCPUs (AMD EPYC).", "r²SCAN DFPT Γ-point phonons with their ground state (34 atoms, 100 k-points): 2.5 min on 16 vCPUs (AMD EPYC).", "Together these used 63 vCPU-minutes."]}}